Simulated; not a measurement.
{"material": "amorphous Al₀.₈Ga₀.₂O₁.₅ on Si", "family": "amorphous insulators on silicon, germanium and other cubic channels", "design": {"channel": "Si", "host": "Al", "guest": "Ga", "share": 0.2, "nitrogen": 0}, "what": "one periodic stack of amorphous Al₀.₈Ga₀.₂O₁.₅ and Si(001), with two interfaces", "formula": "Al43Ga11O97Si88", "method": "A stack is periodic, with two abrupt interfaces on Si(001), and has no native oxide, interlayer, hydrogen or fixed charge. The insulator has just enough extra anions to take the electrons of the faces' cut bonds. The insulator was melted and quenched between the faces by the learned potential PET-MAD, with every mass set to 25 u, under restraints that keep the channel whole, its back bonds free of anions, the anions apart and the film unpolarised. Then r²SCAN relaxed it for up to about eight steps at one k-point, with the channel's inner planes held, and lined up the two sides by the potentials at their atoms. The insulator's edges are medians over 6 cells of the glass alone, which PET-MAD quenched and r²SCAN relaxed. They are from PBE0 with 1/ε∞ of exact exchange, in one snapshot of PET-MAD's zero-point and 300 K vibrations. The channel's edges are HSE06's at r²SCAN's lattice, with the valence edge raised as spin–orbit coupling raises r²SCAN's. The code is our DFT code, but for the channel's lattice and spin–orbit shift and the glass's ε∞, which are VASP's.", "check_against_measurements": {"summary": "This method failed its check, against internal photoemission from one group on 12 channels and photoemission from seven groups on silicon. Between channels, a change in the insulator's conduction edge over the channel's valence edge was 0.68 eV off (root mean square), where 0.5 was allowed and predicting no change gives 0.70. A change of insulator was 0.69 eV off for electrons, against 0.64, and 0.87 for holes, against 0.92. Without silica, both were about twice as far off as predicting no change. Against internal photoemission, the conduction edges of insulators other than silica lay 0.5 eV too low on silicon, on average, and 0.5 eV too high on germanium. Barriers for holes were 0.7 eV too high on average, and Al₂O₃'s and HfO₂'s on silicon 0.9 to 2.3 eV too high. Nine of the alloy channels weren't compared, SiGe among them. The channel's gap, which the barrier for electrons subtracts, is unchecked, as are the density, the permittivity and the bonds.", "properties": {}}, "caveats": ["The potential feels no long-range field, and it sets where the ions near the interface end up, and so the interface's dipole. Melting eight pairs again in r²SCAN moved their mean barriers by up to 0.7 eV, and the standard errors leave that out.", "A stack has a gap if r²SCAN gives it over 0.3 eV at its one k-point. The others are averaged in, and the mean is unsound if they are the majority.", "By our own rule, a cell is partly crystallised if its cations' strongest Bragg peak is over half a perfect crystal's. Glassy ones have 0.15 to 0.4 of it, and some lie between.", "The hybrid's gaps of these glasses can miss those of real films by about 2 eV either way. Silica's is 9.9 eV against a measured 8.9 (Afanas'ev and Stesmans, 2000)."], "why_null": "On silicon, melts by this potential put the conduction edges of Al₂O₃, AlN and ZrO₂ 0.9 to 1.7 eV below those from internal photoemission, so such melts' barriers are left null where the cations are mostly Al or mostly Zr.", "against_photoemission": "This very pair wasn't compared. In the check's Al₂O₃ on Si, the insulator's conduction edge over the channel's valence edge is 1.37 eV below the median of 4 series of measurements (whose values span 0.6 eV), and the barrier for holes is 1.87 eV above the median of 6 series of measurements (whose values span 1.0 eV). This design may miss by another amount.", "this_stack": {"electron_barrier_ev": null, "hole_barrier_ev": null, "r2scan_gap_at_one_k_point_ev": 0.117}, "mean_of_all_stacks": {"electron_barrier_ev": null, "hole_barrier_ev": null, "percent_with_a_gap": 70.0}, "partly_crystallised": false, "strongest_bragg_peak_of_the_cations": 0.197, "mean_atom_of_the_channel_faces": {"bonds_to_insulator_anions": 2.0, "bonds_to_insulator_cations": 0.0, "bonds_along_the_face": 0.0, "share_with_under_four_bonds": 0.0}, "largest_force_left_ev_angstrom": 0.265, "quench_ps": 13.8, "structure_from_learned_potential": {"lattice_angstrom": [[10.88, 0.0, 0.0], [0.0, 10.88, 0.0], [0.0, 0.0, 32.115]], "sites_fractional": [["Si", 0.9879, 0.9802, 0.4209], ["Si", 0.2741, 0.2695, 0.4256], ["Si", 0.0227, 0.5138, 0.4289], ["Si", 0.2251, 0.7248, 0.4233], ["Si", 0.5401, 0.0115, 0.4293], ["Si", 0.7284, 0.2383, 0.4245], ["Si", 0.4663, 0.4897, 0.424], ["Si", 0.7765, 0.7769, 0.4243], ["Si", 0.1275, 0.3744, 0.3833], ["Si", 0.3811, 0.117, 0.3871], ["Si", 0.1253, 0.8698, 0.3799], ["Si", 0.3675, 0.6252, 0.3791], ["Si", 0.6192, 0.3809, 0.3836], ["Si", 0.8757, 0.1298, 0.3825], ["Si", 0.6316, 0.8755, 0.3807], ["Si", 0.8779, 0.621, 0.3854], ["Si", 0.0014, 0.252, 0.34], ["Si", 0.2538, 0.0003, 0.3408], ["Si", 0.9972, 0.7455, 0.3391], ["Si", 0.2463, 0.4979, 0.3379], ["Si", 0.4986, 0.2482, 0.341], ["Si", 0.7531, 0.0035, 0.3386], ["Si", 0.5002, 0.7512, 0.3397], ["Si", 0.7497, 0.5009, 0.3411], ["Si", 0.125, 0.125, 0.2964], ["Si", 0.375, 0.375, 0.2964], ["Si", 0.125, 0.625, 0.2964], ["Si", 0.375, 0.875, 0.2964], ["Si", 0.625, 0.125, 0.2964], ["Si", 0.875, 0.375, 0.2964], ["Si", 0.625, 0.625, 0.2964], ["Si", 0.875, 0.875, 0.2964], ["Si", 0.0, 0.0, 0.2541], ["Si", 0.25, 0.25, 0.2541], ["Si", 0.0, 0.5, 0.2541], ["Si", 0.25, 0.75, 0.2541], ["Si", 0.5, 0.0, 0.2541], ["Si", 0.75, 0.25, 0.2541], ["Si", 0.5, 0.5, 0.2541], ["Si", 0.75, 0.75, 0.2541], ["Si", 0.125, 0.375, 0.2117], ["Si", 0.375, 0.125, 0.2117], ["Si", 0.125, 0.875, 0.2117], ["Si", 0.375, 0.625, 0.2117], ["Si", 0.625, 0.375, 0.2117], ["Si", 0.875, 0.125, 0.2117], ["Si", 0.625, 0.875, 0.2117], ["Si", 0.875, 0.625, 0.2117], ["Si", 0.0, 0.25, 0.1694], ["Si", 0.25, 0.0, 0.1694], ["Si", 0.0, 0.75, 0.1694], ["Si", 0.25, 0.5, 0.1694], ["Si", 0.5, 0.25, 0.1694], ["Si", 0.75, 0.0, 0.1694], ["Si", 0.5, 0.75, 0.1694], ["Si", 0.75, 0.5, 0.1694], ["Si", 0.125, 0.125, 0.127], ["Si", 0.375, 0.375, 0.127], ["Si", 0.125, 0.625, 0.127], ["Si", 0.375, 0.875, 0.127], ["Si", 0.625, 0.125, 0.127], ["Si", 0.875, 0.375, 0.127], ["Si", 0.625, 0.625, 0.127], ["Si", 0.875, 0.875, 0.127], ["Si", 0.0032, 0.0031, 0.0856], ["Si", 0.2513, 0.2491, 0.0823], ["Si", 0.0079, 0.4956, 0.0851], ["Si", 0.2526, 0.7489, 0.0824], ["Si", 0.5016, 0.0002, 0.0824], ["Si", 0.749, 0.2513, 0.0838], ["Si", 0.5009, 0.5051, 0.0832], ["Si", 0.7467, 0.7482, 0.0854], ["Si", 0.1342, 0.3808, 0.0384], ["Si", 0.3817, 0.1307, 0.038], ["Si", 0.1318, 0.8869, 0.0423], ["Si", 0.381, 0.6272, 0.037], ["Si", 0.6351, 0.3898, 0.0412], ["Si", 0.8812, 0.1273, 0.043], ["Si", 0.6264, 0.869, 0.0402], ["Si", 0.8777, 0.6217, 0.0473], ["Si", 0.9827, 0.2762, 0.9999], ["Si", 0.2723, 0.9873, 0.9943], ["Si", 0.9888, 0.7621, 0.0096], ["Si", 0.2864, 0.4788, 0.9929], ["Si", 0.4998, 0.2789, 0.9999], ["Si", 0.786, 0.9669, 0.0046], ["Si", 0.4814, 0.7754, 0.9924], ["Si", 0.7847, 0.4947, 0.9967], ["O", 0.307, 0.7491, 0.8224], ["O", 0.4975, 0.8111, 0.6957], ["Al", 0.458, 0.1369, 0.6939], ["Al", 0.3107, 0.0751, 0.6347], ["Al", 0.6362, 0.7532, 0.578], ["O", 0.578, 0.4709, 0.5363], ["O", 0.9952, 0.992, 0.6921], ["Al", 0.8287, 0.7949, 0.7705], ["O", 0.9612, 0.414, 0.8158], ["Al", 0.3062, 0.573, 0.5995], ["Al", 0.9916, 0.5517, 0.8466], ["O", 0.2462, 0.2498, 0.8123], ["O", 0.1681, 0.0492, 0.7539], ["O", 0.4829, 0.5738, 0.4646], ["Al", 0.9806, 0.1352, 0.9168], ["O", 0.0618, 0.6823, 0.9752], ["O", 0.5304, 0.6747, 0.7941], ["O", 0.2874, 0.3106, 0.8839], ["O", 0.4966, 0.2884, 0.6763], ["Al", 0.0005, 0.0153, 0.8286], ["O", 0.721, 0.6228, 0.5945], ["Al", 0.5081, 0.7784, 0.7504], ["Al", 0.1098, 0.1374, 0.4933], ["Ga", 0.1165, 0.8961, 0.6653], ["O", 0.4927, 0.2598, 0.8346], ["O", 0.2508, 0.5236, 0.9455], ["Al", 0.8103, 0.4051, 0.8388], ["O", 0.878, 0.3784, 0.9859], ["Ga", 0.2496, 0.7318, 0.5174], ["O", 0.3372, 0.6121, 0.5451], ["O", 0.8175, 0.2604, 0.664], ["O", 0.9908, 0.97, 0.9248], ["O", 0.3298, 0.5132, 0.8465], ["Ga", 0.1493, 0.9225, 0.9094], ["O", 0.1828, 0.7572, 0.8995], ["O", 0.1554, 0.7984, 0.5552], ["O", 0.7317, 0.8119, 0.9109], ["Ga", 0.5671, 0.9293, 0.6578], ["O", 0.1937, 0.4639, 0.6048], ["O", 0.0652, 0.6591, 0.8173], ["O", 0.8333, 0.3866, 0.5507], ["Al", 0.2478, 0.4655, 0.8944], ["O", 0.8733, 0.7561, 0.7171], ["Al", 0.6282, 0.8424, 0.5014], ["O", 0.8482, 0.5194, 0.8737], ["O", 0.1131, 0.588, 0.7061], ["O", 0.3118, 0.6704, 0.649], ["Al", 0.2325, 0.1986, 0.7618], ["O", 0.131, 0.3259, 0.7484], ["O", 0.8827, 0.8801, 0.4336], ["Al", 0.3789, 0.6043, 0.7985], ["O", 0.2196, 0.2235, 0.4696], ["O", 0.8293, 0.1852, 0.905], ["Al", 0.6611, 0.6188, 0.8208], ["O", 0.8842, 0.3301, 0.7353], ["O", 0.4068, 0.9111, 0.7698], ["Ga", 0.8697, 0.8826, 0.6756], ["Ga", 0.6245, 0.2935, 0.8009], ["Al", 0.7587, 0.1133, 0.8566], ["O", 0.6093, 0.5795, 0.6791], ["O", 0.6753, 0.4566, 0.8138], ["O", 0.3194, 0.4362, 0.6955], ["O", 0.8007, 0.6795, 0.8048], ["O", 0.3908, 0.3725, 0.9841], ["Al", 0.1308, 0.3268, 0.6194], ["Ga", 0.3869, 0.3708, 0.6432], ["O", 0.7444, 0.0239, 0.9606], ["O", 0.0755, 0.1342, 0.8704], ["Al", 0.9699, 0.6536, 0.6874], ["O", 0.9984, 0.7769, 0.6511], ["O", 0.3371, 0.0451, 0.8483], ["Al", 0.0787, 0.652, 0.9237], ["O", 0.7547, 0.5682, 0.9544], ["Ga", 0.4554, 0.3633, 0.7302], ["Al", 0.7593, 0.2285, 0.7158], ["Al", 0.7788, 0.6407, 0.9063], ["O", 0.0944, 0.5223, 0.8888], ["Al", 0.5774, 0.7858, 0.8967], ["Al", 0.2587, 0.6752, 0.7021], ["Al", 0.9157, 0.3748, 0.6833], ["O", 0.7476, 0.9348, 0.6404], ["O", 0.9753, 0.4563, 0.4723], ["O", 0.5081, 0.7508, 0.9439], ["Al", 0.7209, 0.5387, 0.6441], ["O", 0.7105, 0.4009, 0.6155], ["O", 0.5497, 0.73, 0.5322], ["Al", 0.3821, 0.8909, 0.8261], ["O", 0.9372, 0.7198, 0.9014], ["Al", 0.285, 0.9513, 0.7338], ["Al", 0.4874, 0.5835, 0.5177], ["Al", 0.2297, 0.1746, 0.8609], ["Al", 0.3635, 0.3588, 0.8291], ["O", 0.8734, 0.5294, 0.67], ["Al", 0.1135, 0.9402, 0.5712], ["O", 0.5886, 0.0502, 0.7063], ["O", 0.6316, 0.1285, 0.4361], ["O", 0.2832, 0.781, 0.4666], ["O", 0.7073, 0.8851, 0.5538], ["O", 0.7201, 0.7529, 0.4701], ["Al", 0.8223, 0.2857, 0.6031], ["O", 0.9908, 0.1463, 0.7901], ["O", 0.0702, 0.3612, 0.6701], ["O", 0.5361, 0.9449, 0.4748], ["O", 0.6346, 0.0797, 0.8086], ["O", 0.8822, 0.8558, 0.9907], ["O", 0.3814, 0.2054, 0.7404], ["O", 0.6275, 0.289, 0.7435], ["O", 0.8606, 0.9847, 0.8568], ["Ga", 0.6648, 0.0159, 0.7571], ["O", 0.776, 0.2988, 0.4667], ["O", 0.7749, 0.2522, 0.8282], ["O", 0.5427, 0.7949, 0.6193], ["Al", 0.6907, 0.1507, 0.9354], ["O", 0.0386, 0.2161, 0.958], ["O", 0.8123, 0.0848, 0.7352], ["Ga", 0.4878, 0.6724, 0.6568], ["O", 0.3185, 0.0416, 0.6893], ["O", 0.3748, 0.3761, 0.4368], ["O", 0.6717, 0.8491, 0.758], ["O", 0.4144, 0.4395, 0.7802], ["O", 0.509, 0.8859, 0.8592], ["O", 0.6254, 0.0986, 0.8885], ["O", 0.5811, 0.2338, 0.9606], ["O", 0.1333, 0.0815, 0.5458], ["O", 0.9785, 0.2168, 0.5133], ["Al", 0.989, 0.3054, 0.7773], ["O", 0.1189, 0.9155, 0.8469], ["Ga", 0.5049, 0.087, 0.8504], ["Al", 0.1645, 0.4297, 0.7078], ["O", 0.6324, 0.6438, 0.874], ["Al", 0.8894, 0.3479, 0.4999], ["O", 0.3748, 0.8799, 0.9926], ["O", 0.8025, 0.1418, 0.5783], ["O", 0.1922, 0.9704, 0.6205], ["O", 0.9403, 0.9162, 0.7812], ["O", 0.2705, 0.2356, 0.628], ["Al", 0.7045, 0.4742, 0.5653], ["Al", 0.794, 0.982, 0.5871], ["O", 0.4732, 0.0609, 0.6353], ["O", 0.0572, 0.0201, 0.4629], ["O", 0.445, 0.5037, 0.6155], ["O", 0.2374, 0.0158, 0.9449], ["Al", 0.9742, 0.1396, 0.5622], ["O", 0.1258, 0.6212, 0.4408], ["O", 0.2053, 0.8295, 0.7084], ["Al", 0.8739, 0.8761, 0.9031], ["Al", 0.1586, 0.7574, 0.843], ["Al", 0.9784, 0.0376, 0.7466], ["O", 0.9566, 0.9754, 0.5812], ["O", 0.9963, 0.2582, 0.6004], ["O", 0.3604, 0.6644, 0.7439]]}, "structure_after_r2scan": {"lattice_angstrom": [[10.88, 0.0, 0.0], [0.0, 10.88, 0.0], [0.0, 0.0, 32.115]], "sites_fractional": [["Si", 0.9861, 0.9779, 0.4219], ["Si", 0.2706, 0.2654, 0.4258], ["Si", 0.0208, 0.5119, 0.4272], ["Si", 0.2249, 0.7238, 0.4249], ["Si", 0.538, 0.0103, 0.4283], ["Si", 0.7268, 0.2362, 0.4245], ["Si", 0.4626, 0.4875, 0.4251], ["Si", 0.7736, 0.7762, 0.424], ["Si", 0.1261, 0.3718, 0.3824], ["Si", 0.3793, 0.1154, 0.3864], ["Si", 0.1259, 0.8694, 0.3805], ["Si", 0.368, 0.6263, 0.3795], ["Si", 0.6179, 0.3805, 0.3837], ["Si", 0.8749, 0.1279, 0.3825], ["Si", 0.63, 0.8748, 0.3798], ["Si", 0.8752, 0.6206, 0.3846], ["Si", 0.9999, 0.2501, 0.3398], ["Si", 0.2526, 0.9991, 0.3407], ["Si", 0.9973, 0.7452, 0.3398], ["Si", 0.2464, 0.4977, 0.3387], ["Si", 0.4977, 0.2477, 0.3414], ["Si", 0.7526, 0.0027, 0.3389], ["Si", 0.4996, 0.7504, 0.3395], ["Si", 0.7482, 0.4997, 0.3409], ["Si", 0.125, 0.125, 0.2964], ["Si", 0.375, 0.375, 0.2964], ["Si", 0.125, 0.625, 0.2964], ["Si", 0.375, 0.875, 0.2964], ["Si", 0.625, 0.125, 0.2964], ["Si", 0.875, 0.375, 0.2964], ["Si", 0.625, 0.625, 0.2964], ["Si", 0.875, 0.875, 0.2964], ["Si", 0.0, 0.0, 0.2541], ["Si", 0.25, 0.25, 0.2541], ["Si", 0.0, 0.5, 0.2541], ["Si", 0.25, 0.75, 0.2541], ["Si", 0.5, 0.0, 0.2541], ["Si", 0.75, 0.25, 0.2541], ["Si", 0.5, 0.5, 0.2541], ["Si", 0.75, 0.75, 0.2541], ["Si", 0.125, 0.375, 0.2117], ["Si", 0.375, 0.125, 0.2117], ["Si", 0.125, 0.875, 0.2117], ["Si", 0.375, 0.625, 0.2117], ["Si", 0.625, 0.375, 0.2117], ["Si", 0.875, 0.125, 0.2117], ["Si", 0.625, 0.875, 0.2117], ["Si", 0.875, 0.625, 0.2117], ["Si", 0.0, 0.25, 0.1694], ["Si", 0.25, 0.0, 0.1694], ["Si", 0.0, 0.75, 0.1694], ["Si", 0.25, 0.5, 0.1694], ["Si", 0.5, 0.25, 0.1694], ["Si", 0.75, 0.0, 0.1694], ["Si", 0.5, 0.75, 0.1694], ["Si", 0.75, 0.5, 0.1694], ["Si", 0.125, 0.125, 0.127], ["Si", 0.375, 0.375, 0.127], ["Si", 0.125, 0.625, 0.127], ["Si", 0.375, 0.875, 0.127], ["Si", 0.625, 0.125, 0.127], ["Si", 0.875, 0.375, 0.127], ["Si", 0.625, 0.625, 0.127], ["Si", 0.875, 0.875, 0.127], ["Si", 0.0016, 0.0036, 0.0856], ["Si", 0.2504, 0.2496, 0.0822], ["Si", 0.007, 0.4957, 0.0854], ["Si", 0.2506, 0.7494, 0.0828], ["Si", 0.4978, 0.0024, 0.0828], ["Si", 0.7464, 0.2522, 0.0843], ["Si", 0.4983, 0.5054, 0.0833], ["Si", 0.7462, 0.7475, 0.0865], ["Si", 0.1284, 0.377, 0.0382], ["Si", 0.3775, 0.1315, 0.0368], ["Si", 0.1273, 0.884, 0.0425], ["Si", 0.3743, 0.6255, 0.0368], ["Si", 0.6291, 0.3869, 0.0413], ["Si", 0.8749, 0.1257, 0.0437], ["Si", 0.6206, 0.8663, 0.0431], ["Si", 0.875, 0.6202, 0.0481], ["Si", 0.9761, 0.2706, 0.0005], ["Si", 0.2667, 0.984, 0.9954], ["Si", 0.9809, 0.7629, 0.0098], ["Si", 0.2753, 0.4777, 0.9929], ["Si", 0.4924, 0.2819, 0.9982], ["Si", 0.7745, 0.9662, 0.0071], ["Si", 0.4781, 0.7746, 0.9952], ["Si", 0.7803, 0.4906, 0.9994], ["O", 0.3002, 0.7374, 0.8235], ["O", 0.498, 0.8044, 0.6979], ["Al", 0.4464, 0.1194, 0.6971], ["Al", 0.2915, 0.0616, 0.6388], ["Al", 0.63, 0.7553, 0.5781], ["O", 0.5794, 0.4707, 0.5359], ["O", 0.9819, 0.9858, 0.6955], ["Al", 0.8364, 0.7717, 0.7771], ["O", 0.9479, 0.414, 0.8168], ["Al", 0.3, 0.5507, 0.6014], ["Al", 0.9609, 0.5701, 0.8484], ["O", 0.2391, 0.2389, 0.8144], ["O", 0.1639, 0.0324, 0.7602], ["O", 0.4733, 0.5682, 0.4661], ["Al", 0.9715, 0.1213, 0.918], ["O", 0.0454, 0.686, 0.9731], ["O", 0.5257, 0.6598, 0.7962], ["O", 0.2775, 0.3013, 0.8859], ["O", 0.4933, 0.2674, 0.6789], ["Al", 0.9965, 0.0079, 0.8284], ["O", 0.7181, 0.6249, 0.5936], ["Al", 0.5076, 0.7674, 0.7526], ["Al", 0.108, 0.1349, 0.4947], ["Ga", 0.0908, 0.8842, 0.6693], ["O", 0.4854, 0.2504, 0.8358], ["O", 0.2268, 0.5204, 0.9455], ["Al", 0.8054, 0.3924, 0.8423], ["O", 0.874, 0.3761, 0.9872], ["Ga", 0.2457, 0.7271, 0.5209], ["O", 0.332, 0.6059, 0.5474], ["O", 0.8062, 0.2547, 0.6655], ["O", 0.9808, 0.9546, 0.925], ["O", 0.3214, 0.5024, 0.8474], ["Ga", 0.1409, 0.911, 0.9105], ["O", 0.1785, 0.7478, 0.9004], ["O", 0.1454, 0.8013, 0.554], ["O", 0.7305, 0.8027, 0.9116], ["Ga", 0.5666, 0.9265, 0.6578], ["O", 0.1724, 0.4591, 0.6042], ["O", 0.0525, 0.66, 0.8169], ["O", 0.8358, 0.3961, 0.5476], ["Al", 0.2319, 0.4555, 0.893], ["O", 0.8908, 0.7024, 0.7329], ["Al", 0.6194, 0.8371, 0.5005], ["O", 0.8339, 0.5017, 0.8794], ["O", 0.1166, 0.5705, 0.7066], ["O", 0.3169, 0.6482, 0.6503], ["Al", 0.2236, 0.1837, 0.7642], ["O", 0.1251, 0.3135, 0.7504], ["O", 0.8795, 0.8788, 0.4336], ["Al", 0.3726, 0.5929, 0.7989], ["O", 0.218, 0.2191, 0.4696], ["O", 0.8198, 0.169, 0.9069], ["Al", 0.653, 0.6076, 0.8255], ["O", 0.8771, 0.3238, 0.7366], ["O", 0.4009, 0.8973, 0.7716], ["Ga", 0.8253, 0.8643, 0.6812], ["Ga", 0.6187, 0.2869, 0.8031], ["Al", 0.7481, 0.099, 0.8573], ["O", 0.6032, 0.5696, 0.6758], ["O", 0.6697, 0.4472, 0.8175], ["O", 0.3167, 0.4136, 0.6962], ["O", 0.801, 0.669, 0.8174], ["O", 0.3829, 0.3764, 0.9824], ["Al", 0.1208, 0.3194, 0.6204], ["Ga", 0.385, 0.3431, 0.6443], ["O", 0.7159, 0.0215, 0.9657], ["O", 0.0681, 0.1236, 0.8723], ["Al", 0.9677, 0.6388, 0.6926], ["O", 0.9866, 0.7586, 0.6558], ["O", 0.3305, 0.0341, 0.8502], ["Al", 0.0827, 0.6355, 0.9247], ["O", 0.7463, 0.5672, 0.9584], ["Ga", 0.4479, 0.3477, 0.732], ["Al", 0.7491, 0.2246, 0.7181], ["Al", 0.7678, 0.6287, 0.9087], ["O", 0.0827, 0.5171, 0.886], ["Al", 0.5733, 0.7793, 0.8991], ["Al", 0.2548, 0.6626, 0.7027], ["Al", 0.9095, 0.3662, 0.6848], ["O", 0.7192, 0.9536, 0.6318], ["O", 0.9741, 0.4542, 0.4698], ["O", 0.5092, 0.7473, 0.9474], ["Al", 0.7234, 0.5386, 0.6433], ["O", 0.7139, 0.4014, 0.6139], ["O", 0.5409, 0.7276, 0.5321], ["Al", 0.3762, 0.8787, 0.8276], ["O", 0.9332, 0.7026, 0.8964], ["Al", 0.2743, 0.9364, 0.7364], ["Al", 0.4813, 0.579, 0.5197], ["Al", 0.2221, 0.1644, 0.8627], ["Al", 0.3552, 0.3484, 0.8299], ["O", 0.8704, 0.5189, 0.6702], ["Al", 0.0991, 0.9391, 0.5732], ["O", 0.5777, 0.036, 0.7101], ["O", 0.6297, 0.1267, 0.4353], ["O", 0.279, 0.7732, 0.4692], ["O", 0.6977, 0.8839, 0.5494], ["O", 0.7111, 0.7482, 0.4682], ["Al", 0.8147, 0.2774, 0.6062], ["O", 0.9833, 0.1408, 0.7914], ["O", 0.0635, 0.346, 0.672], ["O", 0.5288, 0.9409, 0.4729], ["O", 0.6277, 0.0655, 0.8103], ["O", 0.8733, 0.8585, 0.9937], ["O", 0.3747, 0.1927, 0.7439], ["O", 0.6194, 0.2871, 0.746], ["O", 0.8551, 0.9753, 0.8569], ["Ga", 0.6631, 0.9961, 0.7586], ["O", 0.7743, 0.2978, 0.4658], ["O", 0.7659, 0.2408, 0.8309], ["O", 0.5312, 0.7893, 0.6188], ["Al", 0.6788, 0.1448, 0.936], ["O", 0.0284, 0.206, 0.9588], ["O", 0.7996, 0.0854, 0.74], ["Ga", 0.4868, 0.6748, 0.6593], ["O", 0.3005, 0.0355, 0.6935], ["O", 0.3719, 0.372, 0.4349], ["O", 0.6711, 0.8292, 0.7643], ["O", 0.4049, 0.4283, 0.7814], ["O", 0.5019, 0.8739, 0.861], ["O", 0.6151, 0.0875, 0.8898], ["O", 0.5729, 0.2409, 0.9584], ["O", 0.1256, 0.0797, 0.5468], ["O", 0.976, 0.2166, 0.5118], ["Al", 0.9811, 0.3019, 0.7794], ["O", 0.112, 0.9065, 0.849], ["Ga", 0.497, 0.078, 0.8508], ["Al", 0.1621, 0.4131, 0.7089], ["O", 0.6202, 0.6331, 0.8784], ["Al", 0.8882, 0.3492, 0.4991], ["O", 0.3729, 0.8803, 0.993], ["O", 0.7924, 0.1478, 0.5741], ["O", 0.1706, 0.9613, 0.6237], ["O", 0.932, 0.9094, 0.7841], ["O", 0.2566, 0.2225, 0.6294], ["Al", 0.7078, 0.4762, 0.5642], ["Al", 0.7776, 0.9878, 0.5831], ["O", 0.4533, 0.0473, 0.6392], ["O", 0.0555, 0.019, 0.463], ["O", 0.4295, 0.462, 0.6103], ["O", 0.2263, 0.0075, 0.9463], ["Al", 0.9635, 0.1399, 0.5609], ["O", 0.1234, 0.6188, 0.4378], ["O", 0.2018, 0.8169, 0.7078], ["Al", 0.8722, 0.8596, 0.8985], ["Al", 0.1517, 0.7481, 0.8437], ["Al", 0.9605, 0.0292, 0.7479], ["O", 0.941, 0.9764, 0.5776], ["O", 0.9846, 0.2524, 0.6011], ["O", 0.3582, 0.6527, 0.7445]]}, "definitions": "The barrier for holes is the channel's valence edge less the insulator's, and that for electrons is the insulator's conduction edge less the channel's. By our own rule, the glass's valence edge passes over one filled level for every 20 anions, which in oxides usually puts it 0.2 to 0.7 eV under the highest, and with nitrogen can put it further. Its conduction edge passes over up to as many empty levels that are spread over fewer than ten atoms.", "run_times": ["r²SCAN and HSE06 on the channel's crystal in our DFT code (8 atoms): 26 s on 16 vCPUs (Intel Xeon).", "melt, quench and vibrations of the glass with PET-MAD, 6 runs (125 atoms): 2,874 to 4,564 s each on 4 vCPUs (AMD EPYC).", "r²SCAN relaxation of the glass in our DFT code, 6 runs (125 atoms): 117 to 201 s each on 16 vCPUs (AMD EPYC).", "levels of the glass in our DFT code, once with HSE06 and twice with dielectric-dependent PBE0, 6 runs (125 atoms): 174 to 413 s each on 16 vCPUs (AMD EPYC, Intel Xeon).", "melt and quench of the insulator on the channel with PET-MAD, 10 runs (239 atoms): 828 to 1,160 s each on 16 vCPUs (AMD EPYC, Intel Xeon).", "r²SCAN relaxation of the stack in our DFT code, 10 runs (239 atoms): 98 to 275 s each on 16 vCPUs (AMD EPYC, Intel Xeon)."]}